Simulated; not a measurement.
{"formula": "Cu3Cr4(PO4)6", "space_group": "P-1", "property": "effective masses", "method": {"name": "r²SCAN+U without spin–orbit coupling or phonons, as the bare bands' conductivity masses, averaged over each edge's carriers at 300 K", "program": "The DFT code and BoltzTraP2 26.3.1"}, "notes": ["A carrier's mass is the harmonic mean over directions.", "The distance to the next band is the least at one k-point, among the states within 0.1 eV of the edge.", "The moments are held in their order, which a real crystal may have lost at 300 K. Another order, even of nearly the same energy, can halve or double a heavy mass.", "Values are capped at 50 mₑ. A heavier mass is only rough, and the interpolation's noise can make it far too light.", "These masses can depend strongly on the U, and with the same U two codes differed by a quarter in one of our tests. Real carriers in such a crystal may hop as small polarons, which are left out.", "The remaining notes are on the crystal's structure and ground state.", "r²SCAN binds monovalent Cu in oxides too weakly against divalent Cu and the metal, by about 0.1 eV for each Cu atom in our test against measurement. So it makes Cu₂O unstable against CuO and Cu, though the real one is stable.", "r²SCAN+U can choose the wrong magnetic order, or give one to a crystal that really has none."], "caution": "Some of these results are doubtful; see the notes after them.", "structure": {"cell": {"a": 6.23, "b": 7.824, "c": 9.296, "alpha": 106.66, "beta": 107.17, "gamma": 100.71}, "sites": [["Cu", "1a", 0, 0, 0], ["Cu", "2i", 0.288, 0.8182, 0.3008], ["Cr", "2i", 0.0476, 0.7098, 0.5205], ["Cr", "2i", 0.3811, 0.4582, 0.1087], ["P", "2i", 0.097, 0.6047, 0.8371], ["P", "2i", 0.2234, 0.145, 0.7636], ["P", "2i", 0.3994, 0.2377, 0.3694], ["O", "2i", 0.0086, 0.1872, 0.6563], ["O", "2i", 0.078, 0.5537, 0.6582], ["O", "2i", 0.1167, 0.5246, 0.1566], ["O", "2i", 0.1249, 0.8061, 0.9195], ["O", "2i", 0.2042, 0.9424, 0.6981], ["O", "2i", 0.2227, 0.202, 0.9378], ["O", "2i", 0.2497, 0.292, 0.4662], ["O", "2i", 0.287, 0.0347, 0.245], ["O", "2i", 0.3165, 0.5492, 0.922], ["O", "2i", 0.36, 0.739, 0.5014], ["O", "2i", 0.442, 0.3626, 0.2763], ["O", "2i", 0.4545, 0.262, 0.7622]], "relaxed_in": "r²SCAN+U (U = 1 eV on Cr)", "starting_structure": "a calculated one from the Open Quantum Materials Database"}, "values": {"electron_mass_mₑ": "over 50", "electron_masses_by_direction_mₑ": {"at 16° from [1−11]": 46, "at 7° from [1−1−1]": "over 50", "at 15° from [110]": "over 50"}, "electron_density_of_states_mass_mₑ": 14, "effective_density_of_conduction_states_at_300_K_per_cm3": 1.3e+21, "distance_to_the_next_conduction_band_of_its_spin_eV": 0.09, "hole_mass_mₑ": 33, "hole_masses_by_direction_mₑ": {"at 21° from [101]": 19, "at 15° from [11−1]": 31, "at 16° from [1−1−1]": "over 50"}, "hole_density_of_states_mass_mₑ": 13, "effective_density_of_valence_states_at_300_K_per_cm3": 1.1e+21, "distance_to_the_next_valence_band_of_its_spin_eV": 0.02}, "ground_state": {"method": "r²SCAN+U", "program": "dft", "energy_above_hull_meV_per_atom": 4, "magnetic_order": "antiferromagnetic"}, "notes_on_the_results": {"notes": ["Electrons: 46.3 mₑ at 16° from [1−11], 93 at 7° from [1−1−1] and 170 at 15° from [110], with a harmonic mean of 78. Their density-of-states mass, with all bands and valleys, is 14.2 mₑ. At the edge's own wavevector, the next band of its spin lies 0.12 eV higher. Among the states within 0.1 eV of the edge, that vertical distance falls to about 0.09 eV.", "Holes: 19.4 mₑ at 21° from [101], 31.0 at 15° from [11−1] and 120 at 16° from [1−1−1], with a harmonic mean of 32.6. Their density-of-states mass, with all bands and valleys, is 12.8 mₑ. At the edge's own wavevector, the next band of its spin lies 0.07 eV lower. Among the states within 0.1 eV of the edge, that vertical distance falls to about 0.02 eV.", "The gap of these bands, 1.03 eV, is well under HSE06's, 3.25, but HSE06 can overstate the gaps of such compounds, so either may be the nearer.", "The magnetic cell is twice as large as the crystal's primitive cell. That folds the bands, so the next band can be the same one, brought from another wavevector.", "The remaining notes are on the crystal's structure and ground state.", "The crystal has moments on Cu, which has no U, and in our tests on such compounds the gap in r²SCAN+U was typically a third of HSE06's."], "on_the_method": {"known_error": "We have no test on magnets or on bands as narrow as its electrons' and holes', whose masses depend strongly on the functional and the U, and whose real carriers often hop as small polarons."}}, "run_times": {"this_property": ["r²SCAN+U single point with band energies, 7 runs (74 atoms, 48 k-points, spin-polarised): from 1.7 min (bands at 2 k-points) to 15 min (bands at 160 k-points) on 16 vCPUs (AMD EPYC), summing to 55 min.", "BoltzTraP2, band interpolation and Boltzmann transport (74 atoms, 24 bands, 56 irreducible k-points): 4 s on 4 vCPUs (Intel Xeon).", "Together these used 15 vCPU-hours."]}}